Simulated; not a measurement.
{"formula": "TiTa2Sn", "space_group": "Cmcm", "property": "plasma frequency and Fermi velocity", "method": {"name": "r²SCAN", "program": "The DFT code and BoltzTraP2 26.3.1", "known_error": "In our tests on 28 metals, its plasma frequencies missed the measured ones by 13% in the median and were mostly too high, most of all in the magnets Fe and FeSn, at 1.7 and 2.6 times the measured."}, "notes": ["BoltzTraP2 interpolated the bands from 8168 irreducible k-points. The sums over the Fermi surface are at 300 K, without spin–orbit coupling. The plasma frequency is Drude's, unscreened. All electrons are taken to have one mean free path λ, which isn't calculated. Correlations that make electrons heavier are left out.", "These are the figures of the magnetic order that is given, and can change much with that order."], "caution": "The crystal's structure or ground state is in some doubt; see the notes after the results.", "values": {"plasma_frequency_eV": 2.48, "rms_fermi_velocity_1e5_m_per_s": 2.21, "resistivity_times_mean_free_path_1e-16_ohm_m2": 19.3, "lowest_plasma_frequency_eV": 1.84, "highest_plasma_frequency_eV": 3.0, "resistivity_times_mean_free_path_along_best_axis_1e-16_ohm_m2": 13.8, "resistivity_times_mean_free_path_along_worst_axis_1e-16_ohm_m2": 31.0}, "structure": {"cell": {"a": 4.468, "b": 19.516, "c": 3.526}, "sites": [["Ti", "4c", 0, 0.1837, 0.25], ["Ta", "4c", 0, 0.5557, 0.25], ["Ta", "4c", 0, 0.9386, 0.25], ["Sn", "4c", 0, 0.3284, 0.25]], "relaxed_in": "r²SCAN", "starting_structure": "a calculated one from the Alexandria database"}, "ground_state": {"method": "r²SCAN", "program": "dft", "energy_above_hull_meV_per_atom": 62, "magnetic_order": "antiferromagnetic"}, "notes_on_the_results": {"notes": ["The plasma frequency is 3.00 eV along c, 2.47 along a and 1.84 along b, with a root mean square of 2.48. On their own k-mesh, these sums have 0.93 states per eV and atom at the Fermi level.", "The resistivity times λ is 13.8 × 10⁻¹⁶ Ω m² along c, 19.7 along a and 31.0 along b, with a harmonic mean of 19.3.", "The remaining notes are on the crystal's structure and ground state.", "DFT often gives a metal weak moments that the real one lacks, so this one's may not be real.", "In its magnetic order, a distortion strains the crystal by up to 0.3% and shifts atoms by up to 0.03 Å, which is averaged out in the structure that is given."]}, "run_times": {"this_property": ["r²SCAN single point with band energies, 27 runs (16 atoms, 384 k-points, spin-polarised): from 64 s (bands at 132 k-points) to 8.3 min (bands at 584 k-points) on 16 vCPUs, summing to 77 min.", "BoltzTraP2, band interpolation and Boltzmann transport, 4 runs (16 atoms, 20 bands): from 4 s (132 irreducible k-points) to 42 s (2,884 irreducible k-points) on 4 vCPUs (AMD EPYC), summing to 58 s.", "BoltzTraP2, band interpolation and Boltzmann transport (16 atoms, 20 bands, 8,168 irreducible k-points): 2.5 min on 32 vCPUs (AMD EPYC).", "Together these used 22 vCPU-hours."]}}